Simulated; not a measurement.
{"formula": "C13H10Cl2N2O", "space_group": "P-1", "property": "relaxed structure and formation energy", "method": {"name": "r²SCAN+rVV10", "program": "dft", "known_error": "On molecular and organic crystals with hydrogen in our tests, none with a Hubbard U, it put 14 formation energies 0.1 eV per atom below their measured enthalpies, and made volumes 5% too small, on average. Its competing phases and elements may have used any of our builds. Put on one zero, their energies agreed within 0.13 meV per atom in nine of ten, but about one magnetic run in fifty ended in another state."}, "notes": ["The hull is built from a list of measured and predicted phases of these elements, in the same method. Most of those were relaxed by a learned potential and then loosely by DFT, which in a few left the potential's cell as it was.", "The formation energy leaves out zero-point energy, which matters with so much hydrogen, and in our tests those of compounds rich in N–H bonds lay 0.06 to 0.19 eV per atom below their measured enthalpies.", "The cohesive energy is relative to free atoms, and not to free molecules.", "An organic compound can lie far above the hull and still keep, since its bonds change only over high barriers.", "The groups are judged by their atoms' distances, and leave out bonds to metals.", "A label such as C1 counts that element's sites, in the structure's order.", "The formation energy is relative to graphite, H₂ molecules, O₂ molecules, N₂ molecules and Cl₂ molecules.", "Our list of phases has no other structure of this formula, so none was compared.", "In a crystal of molecules, the gap in r²SCAN+rVV10 was typically 35 to 45% narrower than by G₀W₀ in our tests."], "values": {"formation_energy_eV_per_atom": -0.09, "energy_above_hull_meV_per_atom": 327, "cohesive_energy_eV_per_atom": 5.04, "band_gap_eV": 2.71, "gap_is_direct": false, "least_direct_gap_eV": 2.74, "density_g_per_cm3": 1.59, "volume_Å3_per_atom": 10.47, "magnetic_order": "none", "covalent_groups_of_non_metals_per_formula_unit": {"C13H10Cl2N2O": 1}, "dimensions_of_bonding": 0, "is_polar": false, "nearest_neighbours_Å": {"H–N": 1.02, "C–H": 1.08, "C–N": 1.16, "C–O": 1.23, "C–C": 1.38, "C–Cl": 1.72}, "neighbours": {"C1 and C13": "3 C at 1.38 to 1.51 Å", "C2": "1 N at 1.16 Å and 1 C at 1.41 Å (N–C–C 178°)", "C3 and C8": "1 N at 1.34 to 1.39 Å and 2 C at 1.38 to 1.52 Å", "C4": "1 H at 1.10 Å, 1 O at 1.23 Å and 1 C at 1.44 Å (O–C–C 124°)", "C5 and C11": "3 H at 1.09 Å and 1 C at 1.53 to 1.54 Å", "C6 and C12": "1 H at 1.08 Å and 2 C at 1.39 to 1.40 Å (C–C–C 120°)", "C7": "4 C at 1.51 to 1.54 Å", "C9 and C10": "2 C at 1.38 to 1.40 Å (118 to 120° apart) and 1 Cl at 1.72 to 1.74 Å", "H1": "1 N at 1.02 Å, facing 1 O at 1.92 Å (N–H···O 127°)", "H2, H3, H4, H5, H6, H7, H8, H9 and H10": "1 C at 1.08 to 1.10 Å", "O": "1 C at 1.23 Å", "N1": "1 C at 1.16 Å", "N2": "1 H at 1.02 Å and 2 C at 1.34 and 1.39 Å (C–N–C 112°)", "Cl1 and Cl2": "1 C at 1.72 to 1.74 Å"}, "lowest_mixture_of_other_formulas": [{"formula": "C", "share_of_atoms": 0.464}, {"formula": "NH4Cl", "space_group": "P-43m", "share_of_atoms": 0.429, "formation_energy_eV_per_atom": -0.706, "structure_is_from": "the Materials Project"}, {"formula": "H2O", "space_group": "R-3", "share_of_atoms": 0.107, "formation_energy_eV_per_atom": -1.067, "structure_is_from": "the Materials Project"}], "energy_above_that_mixture_meV_per_atom": 327}, "structure": {"cell": {"a": 6.872, "b": 7.773, "c": 11.841, "alpha": 105.56, "beta": 101.89, "gamma": 96.76}, "sites": [["C", "2i", 0.0567, 0.3204, 0.3144], ["C", "2i", 0.0594, 0.1372, 0.2562], ["C", "2i", 0.1152, 0.6057, 0.7151], ["C", "2i", 0.2348, 0.4267, 0.4057], ["C", "2i", 0.2714, 0.7548, 0.9367], ["C", "2i", 0.2973, 0.6239, 0.1873], ["C", "2i", 0.3113, 0.6975, 0.8104], ["C", "2i", 0.3175, 0.3961, 0.7006], ["C", "2i", 0.3757, 0.4671, 0.1472], ["C", "2i", 0.393, 0.2401, 0.6594], ["C", "2i", 0.4148, 0.8601, 0.7801], ["C", "2i", 0.4117, 0.7682, 0.2839], ["C", "2i", 0.4325, 0.5459, 0.7949], ["H", "2i", 0.01, 0.3541, 0.5911], ["H", "2i", 0.1466, 0.6347, 0.1433], ["H", "2i", 0.1796, 0.8606, 0.9448], ["H", "2i", 0.1928, 0.639, 0.955], ["H", "2i", 0.3285, 0.9698, 0.7931], ["H", "2i", 0.3643, 0.3565, 0.4204], ["H", "2i", 0.348, 0.8878, 0.3145], ["H", "2i", 0.4147, 0.8067, 1.0046], ["H", "2i", 0.4261, 0.8205, 0.6863], ["H", "2i", 0.4338, 0.0901, 0.1603], ["O", "2i", 0.2481, 0.5861, 0.4658], ["N", "2i", 0.0645, 0.9862, 0.2109], ["N", "2i", 0.1281, 0.4354, 0.659], ["Cl", "2i", 0.2286, 0.2934, 0.0229], ["Cl", "2i", 0.2478, 0.0628, 0.5388]], "relaxed_in": "r²SCAN+rVV10", "before_relaxation": {"source": "a measured one from the Crystallography Open Database", "space_group": "P-1", "cell": {"a": 7.053, "b": 7.945, "c": 12.288, "alpha": 105.15, "beta": 104.86, "gamma": 95.3}, "sites": [["C", "2i", 0.0572, 0.3238, 0.3133], ["C", "2i", 0.0627, 0.1427, 0.253], ["C", "2i", 0.1153, 0.6045, 0.7145], ["C", "2i", 0.235, 0.4275, 0.4046], ["C", "2i", 0.2818, 0.7484, 0.9349], ["C", "2i", 0.2958, 0.6243, 0.1892], ["C", "2i", 0.3125, 0.6947, 0.8097], ["C", "2i", 0.3201, 0.3982, 0.6997], ["C", "2i", 0.3724, 0.4685, 0.1498], ["C", "2i", 0.3935, 0.2435, 0.6587], ["C", "2i", 0.4066, 0.855, 0.7818], ["C", "2i", 0.4117, 0.7659, 0.2845], ["C", "2i", 0.4348, 0.5444, 0.7931], ["H", "2i", 0.028, 0.371, 0.599], ["H", "2i", 0.1664, 0.6326, 0.1511], ["H", "2i", 0.196, 0.8355, 0.939], ["H", "2i", 0.2224, 0.646, 0.9494], ["H", "2i", 0.3261, 0.9459, 0.7902], ["H", "2i", 0.3469, 0.3738, 0.4182], ["H", "2i", 0.3584, 0.8667, 0.31], ["H", "2i", 0.4082, 0.797, 0.9932], ["H", "2i", 0.4145, 0.8194, 0.7024], ["H", "2i", 0.4621, 0.1003, 0.1647], ["O", "2i", 0.2491, 0.5831, 0.466], ["N", "2i", 0.0711, 0.9968, 0.2066], ["N", "2i", 0.1292, 0.4367, 0.6576], ["Cl", "2i", 0.2222, 0.2962, 0.0275], ["Cl", "2i", 0.2456, 0.0688, 0.539]]}}, "measured": ["Measured at 100 K: a = 7.053 Å, b = 7.945 Å, c = 12.288 Å, α = 105.15°, β = 104.86° and γ = 95.30° (Helliwell et al., Acta Crystallographica E, 2012; COD 2233347). The relaxed volume is 7.4% smaller. In the measured cell, the relaxed fractional coordinates put every atom but H within 0.13 Å of its measured place, and every H within 0.25 Å. A measured place of H is often rough, above all where it was found with X-rays, which hardly see H and put it too near the atom that it is bonded to."], "notes_on_the_results": {"notes": ["DFT reaches this structure both by itself and after a learned potential has taken the relaxation's first steps. No distortion of lower symmetry was looked for, except any that an order of spins or orbitals brings, so the crystal may be unstable against one.", "Its volume ends 7% smaller than in the measured structure from which it began. The calculation leaves out thermal and zero-point expansion.", "The strongest bonds, judged by their lengths, form separate C₁₃H₁₀ON₂Cl₂ groups, and the shortest contact between those is H–H at 2.32 Å. Between atoms other than H it is O–N at 3.05 Å.", "No moments survive from a start with parallel spins.", "The band gap is indirect, from the zone-boundary point k = (0.5, 0, 0) to a point near k = (0.06, −0.27, 0.53). The least direct gap lies at the zone-boundary point k = (0.5, 0, 0). Here k is in the reciprocal axes of the conventional cell."]}, "run_times": {"relaxation_and_ground_state": ["The learned potential PET-MAD, first guess at the structure, which DFT may not use (56 atoms): 45 s on 4 vCPUs (AMD EPYC).", "r²SCAN+rVV10 single point, 2 runs (56 atoms, spin-polarised): 21 s (18 k-points) and 29 s (20 k-points) on 16 vCPUs (Intel Xeon).", "r²SCAN+rVV10 relaxation, 4 runs (56 atoms): from 7 s (24 k-points, 2 steps) to 21 s (80 k-points, 2 steps) on 16 vCPUs, summing to 57 s.", "r²SCAN+rVV10 single point with band energies, 2 runs (56 atoms, 24 k-points): 20 s (bands at 77 k-points) and 38 s (bands at 107 k-points) on 16 vCPUs (Intel Xeon).", "Together these used 47 vCPU-minutes."]}}